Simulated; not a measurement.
{"material": "amorphous Si₆₀Y₂₉Al₁₁ oxide", "family": "silicate glasses and oxynitrides", "design": {"base": "Si", "second": "Al", "second_percent": 11, "third": "Y", "third_percent": 29, "fourth": null, "fourth_percent": 0, "nitrogen": 0}, "nominal_atomic_percent": {"Al": 3.93, "O": 64.29, "Si": 21.43, "Y": 10.36}, "method": "One cell of this glass, which learned potentials quenched from the melt and DFT then relaxed. One cell's values scatter about the glass's. Springs kept the hot anions from pairing. So fast a quench leaves more disorder than a real glass has, and the composition may really crystallise or unmix. VASP then calculated the cells in r²SCAN+rVV10 at one k-point, without spin. A cell counts as relaxed if no force is over 0.15 eV/Å. A learned potential proposes how the ions follow a strain or a field, and directions in which it slides are pinned. That can leave one cell's modulus a fifth too high. The moduli are Voigt's averages, an upper bound. Neighbours are counted within 1.32 times the cation's usual distance to its three nearest anions, and their means are over the cations. The mean bond length averages each kind of bond's median. The formation energy is from the elements' crystals and molecules, whose runs had their own cutoff and k-meshes, with no correction. The electrons' responses are plain r²SCAN's. The spectrum is of independent electrons on a finer mesh, with the empty bands raised by HSE06's shift. Tauc's line is fitted where α is 30,000 to 200,000 per cm, and no gap is given where it ends well below the cells' lowest transitions. The index is at 633 nm, from ε∞ in a finite field, with that spectrum's dispersion.", "check_against_measurements": {"summary": "Against measurements on dense films and bulk glasses of oxides and oxynitrides, this method's mean error, and its root-mean-square error in a change, were: density 1% low and 5% (45 cases); Young's modulus 18% low and 21% (29 cases); index 1% high and 3% (34 cases); dielectric constant κ 3% low and 37% (76 cases); Tauc gap 13% low and 23% (31 cases, and 1 with no value). Over amorphous materials of all sorts, they were 1% high and 2% for 50 bond lengths, and 1% high and 13% for 53 coordination numbers. No formation energy or thermal conductivity was compared.", "properties": {"density": {"bar": "met", "least_change_taken_as_resolved": "12%"}, "Young's modulus": {"bar": "missed, with an error in a change of 21% (23% among films), against a bar of 11% and 64% for predicting no change", "least_change_taken_as_resolved": "26%"}, "refractive index": {"bar": "missed, with an error in a change of 4.1% among films, against a bar of 3.5% and 19% for predicting no change", "least_change_taken_as_resolved": "7%"}, "dielectric constant κ": {"bar": "missed, with an error in a change of 37% (45% among films), against a bar of 15% and 90% for predicting no change", "least_change_taken_as_resolved": "57%"}, "Tauc gap": {"bar": "missed, with an error in a change of 23%, against a bar of 9% and 39% for predicting no change", "least_change_taken_as_resolved": "26%"}, "mean bond length": {"bar": "missed, with an error in a change of 2.7% among films, against a bar of 2% and 22% for predicting no change", "least_change_taken_as_resolved": "4%"}, "mean coordination number": {"bar": "missed, with an error in a change of 13% (15% among films), against a bar of 10% and 69% for predicting no change", "least_change_taken_as_resolved": "17%"}}}, "atoms_in_the_cell": {"Al": 4, "O": 63, "Si": 21, "Y": 10}, "density_g_per_cm3": 3.446, "youngs_modulus_gpa": 87.684, "mean_coordination": 4.857, "mean_bond_length_angstrom": 1.945, "formation_energy_ev_per_atom": -3.255, "static_dielectric_constant": 8.798, "refractive_index": 1.685, "tauc_gap_ev": 6.268, "bulk_modulus_gpa": 72.172, "shear_modulus_gpa": 33.789, "electronic_dielectric_constant": 2.794, "hse06_gap_between_levels_at_gamma_ev": 5.493, "failures": [], "structure_from_the_learned_potential": {"cubic_cell_side_angstrom": 10.815, "positions_angstrom": {"Al": [[2.507, 2.269, 6.161], [2.448, 7.738, 8.101], [1.134, 8.97, 2.863], [2.453, 4.978, 0.517]], "O": [[4.615, 7.315, 1.615], [7.248, 8.132, 1.711], [6.99, 2.619, 6.71], [6.298, 3.866, 10.631], [0.902, 2.288, 5.356], [2.558, 5.242, 2.295], [4.86, 9.553, 2.943], [6.775, 4.963, 2.173], [3.2, 7.482, 3.735], [5.517, 4.211, 8.216], [1.248, 5.986, 10.652], [0.798, 7.197, 2.883], [3.471, 2.928, 4.71], [7.734, 9.169, 9.224], [4.916, 0.974, 7.409], [4.061, 7.692, 8.559], [2.944, 0.585, 5.724], [8.101, 0.596, 0.057], [2.579, 9.19, 1.858], [7.738, 2.534, 1.712], [10.38, 9.594, 2.279], [7.587, 0.038, 5.955], [10.032, 0.635, 4.193], [9.426, 1.925, 6.499], [10.479, 8.192, 6.243], [5.231, 0.847, 4.673], [2.449, 3.969, 6.832], [8.736, 8.932, 4.083], [6.496, 7.462, 5.098], [1.683, 0.993, 10.607], [1.811, 3.363, 0.784], [2.07, 5.473, 4.783], [1.283, 8.25, 9.376], [7.942, 0.988, 8.471], [3.455, 1.582, 2.587], [4.354, 6.04, 6.183], [1.896, 6.278, 7.28], [3.857, 4.81, 10.329], [8.209, 3.668, 4.045], [5.786, 0.852, 1.337], [10.053, 10.524, 9.362], [9.877, 7.62, 10.787], [2.031, 9.107, 7.074], [5.022, 9.542, 6.171], [6.658, 7.227, 7.626], [4.428, 2.297, 9.69], [8.497, 5.178, 0.195], [5.388, 9.172, 10.798], [0.168, 3.088, 9.38], [10.294, 2.223, 0.826], [6.844, 5.172, 6.189], [1.249, 9.469, 4.485], [10.735, 4.127, 3.375], [2.417, 1.673, 7.943], [5.704, 2.961, 3.361], [9.013, 6.12, 3.714], [7.968, 0.076, 2.697], [8.213, 4.389, 8.376], [0.256, 10.764, 6.548], [10.307, 6.312, 8.692], [9.822, 5.006, 5.816], [3.679, 10.632, 9.343], [6.368, 6.558, 10.729]], "Si": [[7.336, 0.939, 1.447], [9.518, 4.646, 4.237], [0.319, 7.062, 9.933], [0.82, 9.274, 6.005], [0.815, 2.358, 10.768], [7.926, 1.302, 6.84], [2.842, 5.438, 6.25], [4.94, 3.85, 9.689], [3.864, 8.384, 2.575], [8.485, 10.577, 9.473], [5.919, 6.536, 6.303], [9.342, 10.266, 3.356], [7.109, 3.524, 2.887], [5.917, 7.93, 0.834], [3.83, 1.253, 8.603], [6.933, 5.158, 0.589], [6.947, 4.071, 7.395], [4.468, 2.015, 3.783], [4.45, 0.207, 5.999], [2.094, 6.335, 3.404], [10.563, 1.19, 5.619]], "Y": [[5.439, 9.161, 8.496], [3.877, 0.115, 0.861], [9.257, 7.491, 2.071], [0.218, 4.534, 7.614], [1.238, 10.553, 8.805], [8.771, 7.154, 5.605], [6.492, 9.598, 4.411], [1.758, 3.171, 3.118], [8.82, 2.976, 10.29], [8.232, 6.861, 9.298]]}}, "structure_relaxed_by_dft": {"cubic_cell_side_angstrom": 10.773, "positions_angstrom": {"Al": [[2.503, 2.266, 6.14], [2.463, 7.71, 8.072], [1.113, 8.933, 2.824], [2.445, 4.964, 0.523]], "O": [[4.587, 7.272, 1.609], [7.2, 8.122, 1.756], [6.944, 2.6, 6.66], [6.279, 3.864, 10.597], [0.89, 2.307, 5.352], [2.54, 5.218, 2.295], [4.818, 9.521, 2.926], [6.742, 4.967, 2.189], [3.172, 7.449, 3.738], [5.49, 4.199, 8.175], [1.224, 5.954, 10.62], [0.77, 7.165, 2.874], [3.452, 2.918, 4.687], [7.705, 9.126, 9.195], [4.902, 0.98, 7.363], [4.071, 7.641, 8.545], [2.926, 0.582, 5.69], [8.067, 0.595, 0.067], [2.554, 9.128, 1.821], [7.71, 2.541, 1.705], [10.337, 9.577, 2.236], [7.566, 0.013, 5.935], [10.002, 0.656, 4.168], [9.385, 1.916, 6.5], [10.476, 8.153, 6.218], [5.215, 0.832, 4.64], [2.463, 3.949, 6.828], [8.732, 8.901, 4.07], [6.483, 7.433, 5.046], [1.694, 0.97, 10.577], [1.827, 3.343, 0.78], [2.032, 5.446, 4.785], [1.285, 8.218, 9.331], [7.873, 0.982, 8.448], [3.412, 1.555, 2.576], [4.34, 6.023, 6.138], [1.894, 6.254, 7.272], [3.84, 4.811, 10.282], [8.173, 3.632, 4.053], [5.748, 0.866, 1.344], [10.016, 10.505, 9.323], [9.826, 7.605, 10.734], [2.064, 9.072, 7.031], [5.0, 9.487, 6.145], [6.659, 7.205, 7.571], [4.422, 2.287, 9.656], [8.481, 5.165, 0.22], [5.367, 9.149, 10.76], [0.176, 3.056, 9.344], [10.268, 2.203, 0.845], [6.821, 5.147, 6.146], [1.251, 9.447, 4.44], [10.682, 4.126, 3.34], [2.404, 1.664, 7.912], [5.666, 2.953, 3.335], [8.961, 6.094, 3.705], [7.927, 0.085, 2.699], [8.176, 4.357, 8.347], [0.269, 10.723, 6.519], [10.262, 6.288, 8.643], [9.783, 4.983, 5.802], [3.676, 10.579, 9.291], [6.359, 6.551, 10.695]], "Si": [[7.299, 0.948, 1.451], [9.473, 4.625, 4.227], [0.312, 7.035, 9.886], [0.848, 9.244, 5.966], [0.827, 2.338, 10.732], [7.88, 1.288, 6.817], [2.834, 5.417, 6.235], [4.923, 3.844, 9.653], [3.83, 8.342, 2.567], [8.447, 10.541, 9.443], [5.902, 6.515, 6.253], [9.315, 10.238, 3.332], [7.077, 3.519, 2.889], [5.89, 7.911, 0.847], [3.823, 1.249, 8.564], [6.913, 5.152, 0.606], [6.917, 4.049, 7.353], [4.442, 1.997, 3.757], [4.432, 0.194, 5.964], [2.063, 6.302, 3.404], [10.519, 1.196, 5.606]], "Y": [[5.438, 9.123, 8.462], [3.849, 0.109, 0.851], [9.215, 7.444, 2.054], [0.219, 4.5, 7.582], [1.24, 10.506, 8.771], [8.753, 7.141, 5.593], [6.477, 9.549, 4.366], [1.726, 3.137, 3.101], [8.793, 2.967, 10.265], [8.196, 6.832, 9.243]]}}, "run_times": ["melt and quench on the learned potential PET-MAD-S 1.6 (with VASP's single points, to correct its pressure), 6 runs (98 to 101 atoms): 3,099 to 5,211 s each on 4 vCPUs (AMD EPYC).", "r²SCAN+rVV10 relaxation in VASP, 6 runs (98 to 101 atoms): 195 to 1,342 s each on 16 vCPUs (AMD EPYC, Intel Xeon).", "r²SCAN response to a field in VASP, 4 runs (98 atoms): 583 to 1,963 s each on 16 vCPUs (AMD EPYC).", "r²SCAN+rVV10 force constants in VASP, 4 runs (98 atoms): 393 to 601 s each on 16 vCPUs (AMD EPYC, Intel Xeon).", "r²SCAN+rVV10 elastic constants in VASP, 5 runs (98 to 101 atoms): 497 to 1,407 s each on 16 vCPUs (AMD EPYC, Intel Xeon).", "HSE06 levels in VASP, 4 runs (98 atoms): 115 to 261 s each on 16 vCPUs (AMD EPYC, Intel Xeon).", "r²SCAN optical spectrum in VASP, 4 runs (98 atoms): 328 to 771 s each on 16 vCPUs (AMD EPYC, Intel Xeon).", "r²SCAN+rVV10 elastic constants in VASP, with no result: 593 s on 16 vCPUs (AMD EPYC)."]}